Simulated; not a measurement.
{"formula": "C6H10N4", "space_group": "P2_1/c", "property": "electric field gradients and quadrupole couplings", "method": {"name": "r²SCAN+rVV10", "program": "dft", "known_error": "In our tests on 74 crystals, 83 quadrupole couplings of various elements lay typically 10% from the measured ones, and within 25% four times in five, though small ones can be far off."}, "notes": ["The gradients are for atoms at rest. Vzz is the tensor's principal value of largest size. A coupling is the size of eQVzz/h, for the isotope's tabulated quadrupole moment Q (Stone, IAEA, INDC(NDS)-0833, 2021). A site's number counts its element's sites in the structure's order.", "Our tests had no ²H, and no ¹⁴N in a molecule. Where water or a CH₃, NH₃ or NH₄ group turns, a measured coupling is an average, and can be far smaller.", "The remaining notes are on the crystal's structure and ground state.", "In a crystal of molecules, the gap in r²SCAN+rVV10 was typically 35 to 45% narrower than by G₀W₀ in our tests."], "caution": "Some of these results are doubtful; see the notes after them.", "structure": {"cell": {"a": 5.11, "b": 9.966, "c": 7.094, "beta": 120.44}, "sites": [["C", "4e", 0.0603, 0.0392, 0.1013], ["C", "4e", 0.0943, 0.151, 0.3824], ["C", "4e", 0.3977, 0.1688, 0.3858], ["H", "4e", 0.0108, 0.7468, 0.1197], ["H", "4e", 0.1256, 0.0953, 0.5258], ["H", "4e", 0.4321, 0.228, 0.8494], ["H", "4e", 0.4055, 0.6404, 0.9576], ["H", "4e", 0.5064, 0.0665, 0.1587], ["N", "4e", 0.107, 0.5746, 0.3181], ["N", "4e", 0.3541, 0.0769, 0.2117]], "relaxed_in": "r²SCAN+rVV10", "starting_structure": "a measured one from the Crystallography Open Database"}, "values": {"sites": {"C1": {"Vzz_1e21_V_per_m2": 2.45, "asymmetry": 0.76}, "C2": {"Vzz_1e21_V_per_m2": 2.23, "asymmetry": 0.4}, "C3": {"Vzz_1e21_V_per_m2": 2.84, "asymmetry": 0.26}, "H1": {"Vzz_1e21_V_per_m2": 2.76, "asymmetry": 0.04, "isotope": "2H", "quadrupole_coupling_size_MHz": 0.191, "highest_NQR_line_MHz": 0.145}, "H2": {"Vzz_1e21_V_per_m2": 2.63, "asymmetry": 0.05, "isotope": "2H", "quadrupole_coupling_size_MHz": 0.182, "highest_NQR_line_MHz": 0.138}, "H3": {"Vzz_1e21_V_per_m2": 2.64, "asymmetry": 0.05, "isotope": "2H", "quadrupole_coupling_size_MHz": 0.183, "highest_NQR_line_MHz": 0.139}, "H4": {"Vzz_1e21_V_per_m2": 2.74, "asymmetry": 0.05, "isotope": "2H", "quadrupole_coupling_size_MHz": 0.189, "highest_NQR_line_MHz": 0.144}, "H5": {"Vzz_1e21_V_per_m2": 2.84, "asymmetry": 0.2, "isotope": "2H", "quadrupole_coupling_size_MHz": 0.196, "highest_NQR_line_MHz": 0.157}, "N1": {"Vzz_1e21_V_per_m2": -5.6, "asymmetry": 0.88, "Vzz_axis": "at 45° to its shortest bond (to C)", "isotope": "14N", "quadrupole_coupling_size_MHz": 2.77, "highest_NQR_line_MHz": 2.69}, "N2": {"Vzz_1e21_V_per_m2": -8.48, "asymmetry": 0.4, "Vzz_axis": "at 84° to the line to its nearest atom, an H", "isotope": "14N", "quadrupole_coupling_size_MHz": 4.19, "highest_NQR_line_MHz": 3.56}}}, "ground_state": {"method": "r²SCAN+rVV10", "program": "dft", "energy_above_hull_meV_per_atom": 173, "magnetic_order": "none"}, "notes_on_the_results": {"notes": ["By Löwdin's projections, N1's p orbital along the axis of Vzz holds 1.52 electrons, and the two across it 1.22 each on average; N2's p orbital along the axis of Vzz holds 1.64 electrons, and the two across it 1.23 each on average. These counts move charge from anions to cations, so they compare only between sites with like neighbours, and to about 0.03 electron. In our tests such counts followed large changes of a gradient, but not always those of about 10%.", "Where the asymmetry is near 1, Vzz's sign and axis say little.", "The remaining notes are on the crystal's structure and ground state.", "Its volume ends 6% smaller than in the measured structure from which it began. The calculation leaves out thermal and zero-point expansion.", "Another structure of this formula, a measured one (COD 4039025) in space group P2_1/c too, made of separate C₆H₁₀N₄ molecules whose atoms are bonded differently, lies 68 meV per atom below the crystal."]}, "run_times": {"this_property": ["r²SCAN+rVV10 single point with electric field gradients (40 atoms, 120 k-points): 10 s on 16 vCPUs (AMD EPYC).", "r²SCAN+rVV10 single point (40 atoms, 120 k-points): 15 s on 16 vCPUs (AMD EPYC).", "Together these used 6.7 vCPU-minutes."]}}